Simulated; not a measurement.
{"formula": "Cs2HgPdF6", "space_group": "I4/mmm", "property": "band gap", "method": {"name": "HSE06, without phonons or spin–orbit coupling, but for the values that name the coupling", "program": "dft", "known_error": "We have no test on such crystals, and in our tests on nine compounds of Pd, Pt or Ir without moments, none an oxide, fluoride or chloride, HSE06 missed the measured gap by 0.3 eV on average, either way."}, "notes": ["If this gap lies between the filled and the empty d levels of Pd, excitations within that shell can absorb light far below it.", "The change that spin–orbit coupling makes to the gap is from HSE06 made self-consistent with it.", "Coordinates of k are in the reciprocal axes of the conventional cell."], "structure": {"cell": {"a": 6.319, "c": 9.69}, "sites": [["Cs", "4d", 0, 0.5, 0.25], ["Hg", "2a", 0, 0, 0], ["Pd", "2b", 0, 0, 0.5], ["F", "4e", 0, 0, 0.2108], ["F", "8h", 0.2778, 0.2778, 0]], "relaxed_in": "r²SCAN", "starting_structure": "a calculated one from the Open Quantum Materials Database"}, "values": {"band_gap_eV": 2.94, "gap_type": "indirect", "valence_top_at": "Γ", "conduction_bottom_at": "zone-boundary point k = (0.5, 0.5, 0.5)", "least_direct_gap_eV": 3.16, "least_direct_gap_at": "zone-boundary point k = (0.5, 0.5, 0.5)", "band_gap_with_spin_orbit_eV": 2.93, "least_direct_gap_with_spin_orbit_eV": 3.14}, "ground_state": {"method": "r²SCAN", "program": "dft", "energy_above_hull_meV_per_atom": 12, "band_gap_eV": 1.39, "band_gap_with_spin_orbit_eV": 1.37, "magnetic_order": "none"}, "run_times": {"this_property": ["HSE06 single point with band energies, 2 runs (10 atoms): 12 s (3×3×3 k-mesh, bands at 1 k-point) and 46 s (75 k-points, bands at 4 k-points) on 16 vCPUs (Intel Xeon).", "HSE06+SOC single point with band energies (10 atoms, 3×3×3 k-mesh, bands at 1 k-point): 65 s on 16 vCPUs (Intel Xeon).", "Together these used 33 vCPU-minutes."]}}